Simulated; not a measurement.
{"formula": "Co5CuGa6", "space_group": "P2/m", "property": "magnetic ground state among collinear orders", "method": {"name": "r²SCAN", "program": "dft", "known_error": "On metals of V to Ni other than oxides and halides in our tests, it told rightly whether a magnet has a net moment or is an antiferromagnet in 82 of 96, made strong magnets' net moments 14% too large on average, and gave moments to 13 of 22 that have no magnetic order. Its competing phases and elements may have used any of our builds. Put on one zero, their energies agreed within 0.13 meV per atom in nine of ten, but about one magnetic run in fifty ended in another state."}, "notes": ["The moments are spins alone, and a site's is that within a sphere whose radius is about 0.4 of its atom's shortest bond.", "A label such as Co1 counts that element's sites, in the structure's order.", "r²SCAN puts the magnetic metals Cr, Fe and Co too low in energy beside many of their compounds, so one that has been made can seem unstable, most of all where that element is among its competing phases.", "Plain r²SCAN's moments in the antiferromagnetic metals that we tested were about right where the measured ones are large, but 1 to 2 μB too high where those are about 2 μB or less. Plain r²SCAN also gives moments, small or large, to many metals that have no magnetic order."], "caution": "Some of these results are doubtful; see the notes after them.", "values": {"magnetic_order": "antiferromagnetic", "kind_of_order_is_decided_in_this_method": false, "net_moment_μB_per_formula_unit": 0.0, "site_moments_μB": {"Co1": [0.95, -0.95], "Co2": [0.74, -0.74], "Co3": [1.0, -1.0]}, "list_of_orders": [{"order": "parallel spins", "energy_meV_per_magnetic_atom": 0}, {"order": "spins opposed in none of the Co1–Co2 pairs at 2.84 Å, all of the Co2–Co3 pairs at 2.90 Å, none of the Co2–Co2 pairs at 2.92 Å and none of the Co3–Co3 pairs at 2.93 Å", "energy_meV_per_magnetic_atom": 2.8}, {"order": "the ground state's order (spins opposed in half of the Co1–Co2 pairs at 2.84 Å, none of the Co2–Co3 pairs at 2.90 Å, half of the Co2–Co2 pairs at 2.92 Å and half of the Co3–Co3 pairs at 2.93 Å)", "energy_meV_per_magnetic_atom": 6.7}, {"order": "spins opposed in all of the Co1–Co2 pairs at 2.84 Å, none of the Co2–Co3 pairs at 2.90 Å, all of the Co2–Co2 pairs at 2.92 Å and all of the Co3–Co3 pairs at 2.93 Å", "energy_meV_per_magnetic_atom": 34}]}, "structure": {"cell": {"a": 4.038, "b": 5.849, "c": 6.331, "beta": 106.53}, "sites": [["Co", "1a", 0, 0, 0], ["Co", "2m", 0.3328, 0, 0.6716], ["Co", "2n", 0.3331, 0.5, 0.6738], ["Cu", "1b", 0, 0.5, 0], ["Ga", "2j", 0.5, 0.2426, 0], ["Ga", "4o", 0.1734, 0.2458, 0.3411]], "relaxed_in": "r²SCAN", "starting_structure": "a calculated one from the Alexandria database"}, "ground_state": {"method": "r²SCAN", "program": "dft", "energy_above_hull_meV_per_atom": 37}, "notes_on_the_results": {"notes": ["By their coarse meshes of k-points, the list's energies can be several meV off.", "The magnetic order is undecided, since the lowest states are too close to rank with confidence. One of them has a net moment of 3.3 μB per formula unit, and the values are for another. Spins are opposed in all of the Co1–Co2 pairs at 2.78 Å and in all of the Co2–Co2 pairs at 2.87 Å. The spins form alternating (1 0 −2) layers, 2.8 Å apart.", "This is the lowest state found from 33 collinear starts. The list's distances and energies, per Co, are from rougher runs with fewer k-points, on the structure relaxed from parallel spins. With the two compared states relaxed and with the full k-points, this state lies 1.0 meV per Co below parallel spins. The list leaves out further states, from +12.8 up."]}}